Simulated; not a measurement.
{"formula": "YRuGa3", "space_group": "Pm-3m", "property": "vacancy", "of": {"defect": "Ru vacancy", "charge": 0}, "method": {"name": "r²SCAN supercell, relaxed in a fixed cell", "program": "dft", "known_error": "In 25 pure metals the vacancy's energy was 0.3 eV from the measured one on average and up to 1.1 eV off; no alloy or metallic compound was checked, and of magnetic compounds only two oxides, whose O vacancies were 0.3 and 0.9 eV too high."}, "notes": ["It is in a supercell of 60 atoms that repeats every 11.1 Å.", "In the compound the chemical potential of Ru is at most its element's, and wherever it is lower, the vacancy costs less by as much."], "structure": {"cell": {"a": 6.387}, "sites": [["Y", "3c", 0, 0.5, 0.5], ["Ru", "3d", 0.5, 0, 0], ["Ga", "1b", 0.5, 0.5, 0.5], ["Ga", "8g", 0.2091, 0.2091, 0.2091]], "relaxed_in": "r²SCAN", "starting_structure": "a calculated one from the Materials Project"}, "values": {"formation_energy_with_its_atom_put_in_its_element_eV": 2.25, "the_same_with_no_atom_moved_eV": 2.33, "element_as": "hcp Ru (space group P6_3/mmc)", "change_of_net_moment_muB": 0.0}, "ground_state": {"method": "r²SCAN", "program": "dft", "energy_above_hull_meV_per_atom": 12, "magnetic_order": "none"}, "notes_on_the_results": {"notes": ["Relaxing moves the nearest atoms: 8 Ga by 0.02 Å inwards.", "A learned potential (PET-OMat) gave DFT its first guess, and found no other low minimum by pushing the atoms around this vacancy."]}, "run_times": {"this_property": ["The learned potential PET-OMat, relaxations of a supercell with a vacancy (59 atoms, 1 defect position): 44 s on 16 vCPUs (AMD EPYC).", "r²SCAN relaxation in a fixed cell, 2 runs (3×3×3 k-mesh, 4 steps): 16 s (60 atoms) and 30 s (59 atoms) on 16 vCPUs.", "r²SCAN single point, 4 runs (59 atoms): from 11 s (3×3×3 k-mesh) to 64 s (3×3×3 k-mesh, spin-polarised) on 16 vCPUs, summing to 2.3 min.", "r²SCAN single point, 2 runs (15 atoms): 9 s (108 k-points) and 33 s (864 k-points) on 4 vCPUs (Intel Xeon 6975P-C).", "Together these used 63 vCPU-minutes.", "Its runs, timed or not, include those on the perfect crystal, but not any shared ones behind its element's energy."]}}